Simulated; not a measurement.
{"formula": "NiRuSn4", "space_group": "I4/mcm", "property": "optical response and colour of a metal", "method": {"name": "r²SCAN", "program": "dft", "known_error": "In our tests on 21 metals, its reflectance near 633 nm missed the measured one by 4 percentage points in the median, but by 19 to 28 in copper, TiN and AuAl₂, and in an earlier test by 38 in VN."}, "notes": ["The spectrum is that of independent particles, without local fields or spin–orbit coupling. The free electrons' damping isn't calculated, but taken as 0.1 eV. The transitions between bands are smeared by 0.1 eV, and their lifetimes, which would smooth peaks and dips, are left out.", "A reflectance is a flat surface's at normal incidence, and the colour is that of its mirror reflection in daylight. They and ε are means over polarisations. The film is free-standing and has that mean ε, and the sunlight is AM1.5G. The sphere is far smaller than the wavelength, and a value for a range is a mean over photon energy. The dip is the lowest clear local minimum from 390 to 750 nm, and its place is only rough.", "The lowest plasmon is taken as the first energy at which ε₁ rises through zero with an ε₂ under 2, or under 5 if that zero is sharp. The strongest peak of energy loss can lie far higher. Over 8 eV ε₁ often grazes zero, so the plasmon can be many eV wide, and another zero could have counted. Its energy hasn't been tested against measurement.", "The remaining notes are on the crystal's structure and ground state.", "r²SCAN puts grey tin, the reference for Sn, about 0.1 eV per atom too far below white tin, the metal (against the real difference in Mehl et al., arXiv:2010.07168). So a metal's formation energy can be about 0.1 eV too high for each Sn atom, as our fit to measured intermetallics also finds, with a wide scatter. That changes its energy above the hull only where elemental Sn is a competing phase."], "values": {"unscreened_plasma_energy_of_free_electrons_eV": 3.99, "least_unscreened_plasma_energy_over_polarisations_eV": 3.37, "polarisation_of_plasmon_and_onset": "across c", "lowest_plasmon_eV": 15.33, "interband_onset_eV": null, "reflectance_percent": {"450 nm": 49, "550 nm": 49, "633 nm": 47, "650 nm": 47}, "permittivity_at_633_nm": {"ε1": 7.7, "ε2": 17}, "dip_in_reflectance": {"wavelength_nm": 660, "reflectance_percent": 47}, "interband_ε2": {"0.5 eV": 53, "0.75 eV": 41, "1 eV": 31, "1.25 eV": 23, "1.5 eV": 19, "2 eV": 17, "3 eV": 17, "5 eV": 13}, "colour_CIELAB": {"L*": 75, "a*": -1, "b*": -1, "C*": 2}, "sunlight_absorbed_by_an_opaque_piece_percent": 45, "daylight_through_a_10_nm_film_percent": 23, "width_of_hyperbolic_range_eV": 0.0, "absorption_of_a_small_sphere_in_water_um2_per_um3": {"400 to 700 nm": 11, "700 to 1350 nm": 5.7}, "mean_interband_ε2_from_800_to_2500_nm": 32}, "structure": {"cell": {"a": 6.434, "c": 11.274}, "sites": [["Ni", "4c", 0, 0, 0], ["Ru", "4a", 0, 0, 0.25], ["Sn", "16l", 0.1621, 0.6621, 0.1304]], "relaxed_in": "r²SCAN", "starting_structure": "a calculated one from the Alexandria database"}, "ground_state": {"method": "r²SCAN", "program": "dft", "energy_above_hull_meV_per_atom": 91, "magnetic_order": "none"}, "notes_on_the_results": {"notes": ["The free electrons' plasma energy is 3.99 eV (4.3 across c and 3.4 along c). The plasmon is given for light polarised across c, where the crystal conducts best. That polarisation's ε₁ first rises through zero at 1.61 eV, but with an ε₂ of 17 that is too damped to count as a plasmon. The lowest zero that is sharp, or has little loss, is the plasmon at 15.33 eV.", "Up to 8 eV, the mean ε₂ of the transitions between bands has a local peak of 23 at 3.6 eV. For light polarised across c, the ε₂ of the transitions between bands is already over 1 at 0.3 eV, the lowest energy that is looked at, so no onset is given. A clear window, in which it stays under 1 just above the plasmon, is looked for only where the plasmon lies under 5 eV.", "At 633 nm, depending on the polarisation, it reflects 48% across c and 45% along c, a contrast of 3 points.", "The absorption of a small sphere of it in water has no strong, clear peak between 0.5 and 5 eV, but rises to 37 μm² per μm³ by 5 eV. The sphere's plasmon needs ε₁ near −3.5 and a small ε₂.", "From 0.78 eV to 1.61 eV, ε₁ is negative for one polarisation and positive for another, and that is the widest of several such stretches. But to count as hyperbolic it has to be larger in size than ε₂ in both, and no such range is 0.05 eV wide. Within that stretch it comes nearest at 1.16 eV, where ε is −14 + 30i across c and 12 + 20i along c."]}, "run_times": {"this_property": ["r²SCAN single point with independent-particle optics (12 atoms, 245 k-points, 179 bands, k·p interpolation between the k-points): 2.5 min on 4 vCPUs (Intel Xeon)."]}}